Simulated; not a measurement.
{"formula": "MgHfMoO6", "space_group": "P4_2nm", "property": "Bader charges", "method": {"name": "r²SCAN, with Bader's analysis of the density", "program": "our DFT code", "known_error": "In our tests on over 100 crystals, our DFT code's and VASP's mean charges of an element differed by 0.01 e in the median, and by about 0.3 e at most, in perchlorates, where our DFT code's match a calculation with all the electrons."}, "notes": ["A Bader charge is not an oxidation state: in a salt it's usually smaller, and in an alloy it also counts how the atoms share the space.", "Our own script averages the atoms' charges, and gives any maximum of the density on a bond between two like atoms of a non-metal or metalloid to those atoms.", "The values leave out spin–orbit coupling.", "The remaining notes are on the crystal's structure and ground state.", "The gap in r²SCAN is typically 20 to 30% too narrow, by our tests."], "values": {"mean_charges_e": {"Mg": 1.77, "Hf": 2.74, "Mo": 2.94, "O": -1.24}, "mean_basin_volumes_Å3": {"Mg": 4.7, "Hf": 10.0, "Mo": 8.3, "O": 13.4}}, "structure": {"cell": {"a": 4.736, "c": 9.207}, "sites": [["Mg", "2a", 0, 0, 0], ["Hf", "2a", 0, 0, 0.3319], ["Mo", "2a", 0, 0, 0.6672], ["O", "4c", 0.1904, 0.1904, 0.5139], ["O", "4c", 0.1921, 0.1921, 0.8217], ["O", "4c", 0.2119, 0.2119, 0.1702]], "relaxed_in": "r²SCAN", "starting_structure": "a calculated one from the Alexandria database"}, "ground_state": {"method": "r²SCAN", "program": "our DFT code", "energy_above_hull_meV_per_atom": 98, "magnetic_order": "none"}, "run_times": {"this_property": ["Our DFT code, r²SCAN single point with Bader charges (18 atoms, 192 k-points): 33 s on 4 vCPUs (AMD EPYC)."]}}